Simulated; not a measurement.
{"formula": "Sc4SnC2Bi", "space_group": "P-6m2", "property": "optical response and colour of a metal", "method": {"name": "r²SCAN", "program": "dft", "known_error": "In our tests on 21 metals, its reflectance near 633 nm missed the measured one by 4 percentage points in the median, but by 19 to 28 in copper, TiN and AuAl₂, and in an earlier test by 38 in VN."}, "notes": ["The spectrum is that of independent particles, without local fields or spin–orbit coupling. The free electrons' damping isn't calculated, but taken as 0.1 eV. The transitions between bands are smeared by 0.1 eV, and their lifetimes, which would smooth peaks and dips, are left out.", "The lowest plasmon is taken as the first energy at which ε₁ rises through zero with an ε₂ under 2, or under 5 if that zero is sharp. The strongest peak of energy loss can lie far higher. Over 8 eV ε₁ often grazes zero, so the plasmon can be many eV wide, and another zero could have counted. Its energy hasn't been tested against measurement."], "values": {"unscreened_plasma_energy_of_free_electrons_eV": 4.43, "least_unscreened_plasma_energy_over_polarisations_eV": 1.06, "polarisation_of_plasmon_and_onset": "across c", "lowest_plasmon_eV": 13.91, "interband_onset_eV": null, "reflectance_percent": {"450 nm": 44, "550 nm": 53, "633 nm": 54, "650 nm": 53}, "permittivity_at_633_nm": {"ε1": 0.06, "ε2": 19}, "dip_in_reflectance": {"wavelength_nm": 720, "reflectance_percent": 48}, "interband_ε2": {"0.5 eV": 10, "0.75 eV": 31, "1 eV": 24, "1.25 eV": 23, "1.5 eV": 15, "2 eV": 18, "3 eV": 10, "5 eV": 8.8}, "colour_CIELAB": {"L*": 78, "a*": 0, "b*": 9, "C*": 9}, "sunlight_absorbed_by_an_opaque_piece_percent": 46, "daylight_through_a_10_nm_film_percent": 29, "width_of_hyperbolic_range_eV": 0.19, "absorption_of_a_small_sphere_in_water_um2_per_um3": {"400 to 700 nm": 17, "700 to 1350 nm": 5.2}, "mean_interband_ε2_from_800_to_2500_nm": 22}, "structure": {"cell": {"a": 3.412, "c": 14.706}, "sites": [["Sc", "2g", 0, 0, 0.3287], ["Sc", "2h", "1/3", "2/3", 0.1664], ["Sn", "1a", 0, 0, 0], ["C", "2i", "2/3", "1/3", 0.2506], ["Bi", "1d", "1/3", "2/3", 0.5]], "relaxed_in": "r²SCAN", "starting_structure": "a calculated one from the Open Quantum Materials Database"}, "ground_state": {"method": "r²SCAN", "program": "dft", "energy_above_hull_meV_per_atom": 0, "magnetic_order": "none"}, "notes_on_the_results": {"notes": ["A reflectance is a flat surface's at normal incidence, and the colour is that of its mirror reflection in daylight. They and ε are means over polarisations. The film is free-standing, and the sunlight is AM1.5G. The sphere is far smaller than the wavelength, and a value for a range is a mean over photon energy. The dip is the lowest clear local minimum from 390 to 750 nm, and its place is only rough.", "The crystal is so anisotropic that the film is calculated from the whole tensor of ε, and not from its mean. The film's value is the daylight that passes through flat grains which are much wider than the wavelength, averaged over all their orientations, for unpolarised light that falls face on. A single crystal 10 nm thick would pass 26 to 32%, depending on its orientation. A film whose grains are far smaller than its thickness would pass 30%, by Bruggeman's effective medium. We haven't tested either model of the grains against a measured film, and grains of a size between them can give a value outside both.", "The free electrons' plasma energy is 4.43 eV (5.4 across c and 1.1 along c). The plasmon is given for light polarised across c, where the crystal conducts best. That polarisation's ε₁ first rises through zero at 0.71 eV, but with an ε₂ of 36 that is too damped to count as a plasmon. The lowest zero that is sharp, or has little loss, is the plasmon at 13.91 eV.", "Up to 8 eV, the mean ε₂ of the transitions between bands has local peaks of 42 at 0.8 eV, 19 at 1.9 eV and 13 at 4.4 eV. For light polarised across c, the ε₂ of the transitions between bands is already over 1 at 0.3 eV, the lowest energy that is looked at, so no onset is given. A clear window, in which it stays under 1 just above the plasmon, is looked for only where the plasmon lies under 5 eV.", "At 633 nm, by axis, ε is −6.4 + 23i across c and 13 + 11i along c. Depending on the polarisation, it reflects 62% across c and 40% along c, a contrast of 22 points.", "The absorption of a small sphere of it in water has no strong, clear peak between 0.5 and 5 eV, but rises to 66 μm² per μm³ by 5 eV. The sphere's plasmon needs ε₁ near −3.5 and a small ε₂.", "From 0.42 eV to 0.61 eV the crystal is hyperbolic: ε₁ is negative for one polarisation and positive for another, and in both larger in size than ε₂. The loss matters least at 0.54 eV, where ε is −53 + 26i across c and 16 + 15i along c. Its lower end is set by the positive ε₁, and just beyond it ε is 16 + 16i along c. Its upper end is set by the negative ε₁, and just beyond it ε is −24 + 24i across c."]}, "run_times": {"this_property": ["r²SCAN single point with independent-particle optics (8 atoms, 507 k-points, 106 bands, k·p interpolation between the k-points): 58 s on 4 vCPUs (AMD EPYC)."]}}